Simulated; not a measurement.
{"formula": "BiMn7O12", "space_group": "Cm", "property": "magnetic ground state among collinear orders", "method": {"name": "r²SCAN", "program": "dft", "known_error": "On oxides and halides that come out as metals without a U in our tests, it told rightly whether a magnet has a net moment or is an antiferromagnet in 25 of 44, and gave moments to 32 of 38 that have no magnetic order. Its competing phases and elements may have used any of our builds. Put on one zero, their energies agreed within 0.13 meV per atom in nine of ten, but about one magnetic run in fifty ended in another state."}, "notes": ["The moments are spins alone, and a site's is that within a sphere whose radius is about 0.4 of its atom's shortest bond.", "A label such as Mn1 counts that element's sites, in the structure's order.", "The values with spin–orbit coupling rest on a further run, with no atom moved and the spins started along c. All the others leave it out.", "The polarisation is averaged over about 0.1 eV.", "Without a U, r²SCAN can turn an insulating oxide or halide with moments into a metal.", "r²SCAN can give a metal moments that are too large, or that the real one lacks, and can choose the wrong order.", "r²SCAN's large moments on Mn made several metals' volumes over 5% too large in our tests."], "caution": "Some of these results are doubtful; see the notes after them.", "structure": {"cell": {"a": 10.558, "b": 7.449, "c": 7.464, "beta": 135.14}, "sites": [["Bi", "2a", 0.0087, 0, 0.007], ["Mn", "2a", 0.0318, 0, 0.5038], ["Mn", "2a", 0.5289, 0, 0.0038], ["Mn", "2a", 0.5355, 0, 0.5147], ["Mn", "4b", 0.2793, 0.2434, 0.0079], ["Mn", "4b", 0.285, 0.2506, 0.5063], ["O", "2a", 0.2112, 0, 0.8673], ["O", "2a", 0.2063, 0, 0.4865], ["O", "2a", 0.8547, 0, 0.5143], ["O", "2a", 0.8575, 0, 0.1345], ["O", "4b", 0.033, 0.3073, 0.1828], ["O", "4b", 0.0318, 0.3121, 0.8294], ["O", "4b", 0.2292, 0.326, 0.7039], ["O", "4b", 0.3496, 0.1782, 0.3245]], "relaxed_in": "r²SCAN", "starting_structure": "a calculated one from the Materials Project"}, "values": {"magnetic_order": "ferromagnetic", "kind_of_order_is_decided_in_this_method": false, "net_moment_μB_per_formula_unit": 28.0, "magnetisation_T": 1.58, "site_moments_μB": {"Mn1": 3.38, "Mn2": 3.39, "Mn3": 3.38, "Mn4": 3.39, "Mn5": 3.37, "O1": 0.04, "O3": 0.04, "O6": 0.03, "O8": 0.04}, "spin_polarisation_at_fermi_level_percent": 100, "whole_band_gap_of_the_insulating_spin_eV": 3.34, "with_spin_orbit": {"sizes_of_spin_moments_μB": {"Mn": 3.38}, "net_spin_moment_μB_per_formula_unit": 27.98}, "without_it_on_the_same_k_points": {"sizes_of_spin_moments_μB": {"Mn": 3.38}, "net_spin_moment_μB_per_formula_unit": 28.0}, "list_of_orders": [{"order": "parallel spins", "energy_meV_per_magnetic_atom": 0}, {"order": "spins opposed in all of the Mn3–Mn5 pairs at 3.20 Å, none of the Mn1–Mn5 pairs at 3.21 Å, none of the Mn1–Mn4 pairs at 3.21 Å, none of the Mn2–Mn5 pairs at 3.22 Å, none of the Mn4–Mn4 pairs at 3.62 Å, none of the Mn4–Mn5 pairs at 3.68 Å and none at 3.77 Å", "energy_meV_per_magnetic_atom": 6.6}, {"order": "spins opposed in none of the Mn3–Mn5 pairs at 3.20 Å, none of the Mn1–Mn5 pairs at 3.21 Å, none of the Mn1–Mn4 pairs at 3.21 Å, all of the Mn2–Mn5 pairs at 3.22 Å, none of the Mn4–Mn4 pairs at 3.62 Å, none of the Mn4–Mn5 pairs at 3.68 Å and none at 3.77 Å", "energy_meV_per_magnetic_atom": 7.6}, {"order": "spins opposed in none of the Mn3–Mn5 pairs at 3.20 Å, none of the Mn1–Mn5 pairs at 3.21 Å, half of the Mn1–Mn4 pairs at 3.21 Å, none of the Mn2–Mn5 pairs at 3.22 Å, all of the Mn4–Mn4 pairs at 3.62 Å, half of the Mn4–Mn5 pairs at 3.68 Å and half at 3.77 Å", "energy_meV_per_magnetic_atom": 80}]}, "measured": ["The measured magnetic order is antiferromagnetic, in a modulated E-type pattern on the B sites, at 1.5 K, by neutron diffraction, on a powder (Gauzzi et al., arXiv:1106.4455, 2011).", "A real order can be non-collinear, or repeat over a longer distance than any of the few arrangements that are calculated."], "ground_state": {"method": "r²SCAN", "program": "dft", "energy_above_hull_meV_per_atom": 30}, "notes_on_the_results": {"notes": ["By their coarse meshes of k-points, the list's energies can be several meV off.", "The magnetic order is undecided, since the lowest states are too close to rank with confidence. One of them has a net moment of 20.0 μB per formula unit, and the values are for another. The pairs that O bridges at over 140° are Mn–O–Mn at 3.82 Å (141°).", "This is the lowest state found from 48 collinear starts. The list's distances and energies, per Mn, are from rougher runs with fewer k-points, on the structure relaxed from parallel spins. With the two compared states relaxed and with the full k-points, the best other state lies 3.6 meV per Mn higher. The list leaves out further states, from +7.9 up.", "It is a half-metal, with its gap in the minority spin."]}}